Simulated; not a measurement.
{"formula": "Sr2Rh5Sn4", "space_group": "Fmmm", "property": "plasma frequency and Fermi velocity", "method": {"name": "r²SCAN", "program": "The DFT code and BoltzTraP2 26.3.1", "known_error": "In our tests on 28 metals, its plasma frequencies missed the measured ones by 13% in the median and were mostly too high, most of all in the magnets Fe and FeSn, at 1.7 and 2.6 times the measured."}, "notes": ["BoltzTraP2 interpolated the bands from 965 irreducible k-points. The sums over the Fermi surface are at 300 K, without spin–orbit coupling. The plasma frequency is Drude's, unscreened. All electrons are taken to have one mean free path λ, which isn't calculated. Correlations that make electrons heavier are left out."], "structure": {"cell": {"a": 6.014, "b": 10.368, "c": 15.543}, "sites": [["Sr", "8i", 0, 0, 0.3762], ["Rh", "4a", 0, 0, 0], ["Rh", "8e", 0.25, 0.25, 0], ["Rh", "8f", 0.25, 0.25, 0.25], ["Sn", "16m", 0, 0.162, 0.1282]], "relaxed_in": "r²SCAN", "starting_structure": "a calculated one from the Alexandria database"}, "values": {"plasma_frequency_eV": 3.36, "rms_fermi_velocity_1e5_m_per_s": 4.57, "resistivity_times_mean_free_path_1e-16_ohm_m2": 22.2, "lowest_plasma_frequency_eV": 1.97, "highest_plasma_frequency_eV": 4.94, "resistivity_times_mean_free_path_along_best_axis_1e-16_ohm_m2": 11.0, "resistivity_times_mean_free_path_along_worst_axis_1e-16_ohm_m2": 53.1}, "ground_state": {"method": "r²SCAN", "program": "dft", "energy_above_hull_meV_per_atom": 32, "magnetic_order": "none"}, "notes_on_the_results": {"notes": ["The plasma frequency is 4.94 eV along c, 2.36 along a and 1.97 along b, with a root mean square of 3.36. On their own k-mesh, these sums have 0.46 states per eV and atom at the Fermi level.", "The resistivity times λ is 11.0 × 10⁻¹⁶ Ω m² along c, 39.0 along a and 53.1 along b, with a harmonic mean of 22.2."]}, "run_times": {"this_property": ["r²SCAN single point with band energies, 7 runs (11 atoms, 192 k-points): from 13 s (bands at 66 k-points) to 39 s (bands at 965 k-points) on 16 vCPUs (AMD EPYC), summing to 3.1 min.", "BoltzTraP2, band interpolation and Boltzmann transport, 4 runs (11 atoms, 6 bands): from 4 s (66 irreducible k-points) to 10 s (965 irreducible k-points) on 4 vCPUs (AMD EPYC), summing to 24 s.", "Together these used 51 vCPU-minutes."]}}